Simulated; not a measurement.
{"formula": "Cs3Ho3NpS8", "space_group": "R-3m", "property": "relaxed structure and formation energy", "method": {"name": "r²SCAN+rVV10", "program": "our DFT code", "known_error": "On compounds of Pa to Cm in our tests, with or without rVV10, it missed over 50 measured formation enthalpies by 0.07 to 0.08 eV per atom and 147 volumes by 2.2% on average."}, "notes": ["A learned potential took the relaxation's first steps, and DFT finished it. No distortion of lower symmetry was looked for, except any that an order of spins or orbitals brings, so the crystal may be unstable against one.", "The hull is built from a list of measured and predicted phases of these elements, in the same method. Most of those were relaxed by a learned potential and then loosely by DFT, which in a few left the potential's cell as it was.", "A label such as S1 counts that element's sites, in the structure's order.", "The formation energy is relative to bcc Cs, hcp Ho (taken without spin, though weak 5d moments would lower that metal by about 20 meV per atom in r²SCAN with 4f frozen), α-Np and orthorhombic S₈.", "Our list of phases has no other structure of this formula, so none was compared.", "Ho is calculated as trivalent, with its 4f electrons held in the core, so their moment and levels are left out. Its PAW file is pslibrary's, regenerated with an added f projector that was set by agreement with VASP.", "Holding 4f in the core leaves false steps in formation energy from one lanthanide to the next. The energy above the hull mostly cancels these steps. A frozen 4f shell overstates the lanthanides' contraction. In our r²SCAN tests against measured cells, insulators' volumes were typically 2% too large with Pr or Nd and 1 to 2% too small with Dy to Tm, against 0.5% too large with Y, La or Lu.", "A partly filled 5f shell has several states in r²SCAN, and a calculation can end in one that is up to 0.1 eV per atom above the lowest, with another gap and another ranking of the magnetic orders.", "The moments on neptunium are the spins alone, without the orbital moment, which opposes the spin and is usually as large or larger. The real moments on neptunium, and their order, may be quite different, or they may vanish.", "Neptunium has no stable isotope, so this crystal is radioactive.", "r²SCAN+rVV10 can choose the wrong magnetic order, or give one to a crystal that really has none."], "caution": "Some of these results are doubtful; see the notes after them.", "structure": {"cell": {"a": 7.999, "c": 24.388}, "sites": [["Cs", "9d", 0.5, 0, 0.5], ["Ho", "9e", 0.5, 0, 0], ["Np", "3a", 0, 0, 0], ["S", "6c", 0, 0, 0.2735], ["S", "18h", 0.1651, 0.8349, 0.0596]], "relaxed_in": "r²SCAN+rVV10", "before_relaxation": {"source": "a calculated one from the Alexandria database", "space_group": "R-3m", "cell": {"a": 8.09, "c": 24.599}, "sites": [["Cs", "9d", 0.5, 0, 0.5], ["Ho", "9e", 0.5, 0, 0], ["Np", "3a", 0, 0, 0], ["S", "6c", 0, 0, 0.2738], ["S", "18h", 0.1644, 0.8356, 0.0588]]}}, "values": {"formation_energy_eV_per_atom": -2.122, "energy_above_hull_meV_per_atom": 0, "band_gap_eV": 1.33, "gap_is_direct": false, "least_direct_gap_eV": 1.55, "density_g_per_cm3": 5.11, "volume_Å3_per_atom": 30.03, "magnetic_order_without_4f_moments": "ferromagnetic", "kind_of_order_is_decided_in_this_method": false, "net_moment_without_4f_moments_μB_per_formula_unit": 3.0, "dimensions_of_bonding": 3, "is_polar": false, "nearest_neighbours_Å": {"Np–S": 2.71, "Ho–S": 2.73, "Cs–S": 3.48}, "neighbours": {"Cs": "6 S at 3.48 Å", "Ho": "6 S (2 at 2.73 and 4 at 2.74 Å) [HoS₆ octahedron, angles 85 to 95°]", "Np": "6 S at 2.71 Å [NpS₆ octahedron, angles 86 to 94°]", "S1": "3 Ho at 2.73 Å and 3 Cs at 3.48 Å", "S2": "1 Np at 2.71 Å, 2 Ho at 2.74 Å and 2 Cs at 3.48 Å"}, "shortest_distances_of_other_pairs_Å": {"Cs–Cs": 4.0, "Ho–Ho": 4.0, "Ho–Np": 4.0}, "lowest_mixture_of_other_formulas": [{"formula": "CsHoS2", "space_group": "P6_3/mmc", "share_of_atoms": 0.8, "formation_energy_eV_per_atom": -2.181, "structure_is_from": "the Materials Project"}, {"formula": "Np3S5", "space_group": "Pnma", "share_of_atoms": 0.133, "formation_energy_eV_per_atom": -2.07, "structure_is_from": "the Materials Project"}, {"formula": "NpS3", "space_group": "P2_1/m", "share_of_atoms": 0.067, "formation_energy_eV_per_atom": -1.421, "structure_is_by_analogy": true}], "energy_above_that_mixture_meV_per_atom": -6}, "notes_on_the_results": {"notes": ["Through its 6 S, Ho shares edges with 4 Ho and 2 Np. Through its 6 S, Np shares edges with 6 Ho. That count leaves out Cs.", "The band gap is indirect, from Γ to the zone-boundary point k = (0, 0.5, 1). Both edges of the gap belong to the majority spin. The least direct gap within one spin lies at the zone-boundary point k = (0, 0.5, 1). r²SCAN puts the filled 5f levels of neptunium too high and the empty ones too low, so the real gap may be much wider than r²SCAN's. Here k is in the reciprocal axes of the conventional cell.", "Its bands and formation energy have no values with spin–orbit coupling, since VASP, which has to add it for this crystal, doesn't find our DFT code's gap, or its lack of one.", "Its orders lie further apart than couplings of spins could put them, mostly by their fillings of the 5f orbitals, so the order is in doubt."]}, "run_times": {"relaxation_and_ground_state": ["The learned potential PET-OMat, first guess at the structure, which DFT may not use (15 atoms): 11 s on 4 vCPUs (AMD EPYC).", "Our DFT code, r²SCAN+rVV10 single point, 2 runs (15 atoms, 25 k-points, spin-polarised): 1.8 min (light settings) and 2.1 min on 4 vCPUs (Intel Xeon).", "Our DFT code, r²SCAN+rVV10 single point, 11 runs (spin-polarised): from 25 s (15 atoms, 108 k-points, light settings) to 6.2 min (15 atoms, 84 k-points) on 16 vCPUs (Intel Xeon), summing to 14 min.", "Our DFT code, r²SCAN+rVV10 relaxation, 4 runs (spin-polarised): from 2.1 min (15 atoms, 108 k-points, 5 steps) to 5.2 min (30 atoms, 50 k-points, 4 steps) on 16 vCPUs (Intel Xeon), summing to 13 min.", "Our DFT code, r²SCAN+rVV10 single point with band energies, 2 runs (15 atoms, 84 k-points, spin-polarised): 4.0 min (bands at 39 k-points) and 5.0 min (bands at 66 k-points) on 16 vCPUs (Intel Xeon)."]}}